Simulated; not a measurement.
{"property": "formation energy and charge levels of a defect in a 2D semiconductor or insulator", "host": "monolayer GeSe (puckered)", "formula": "GeSe", "defect": "a vacancy on a site of Se beside a vacancy on a site of Se across the layer", "symbol": "v_Se–v_Se(across)", "series": ["Atoms on a site of Se, beside a vacancy on a site of Se across the layer, in monolayer GeSe, with what is put in changing", "Monolayers with a vacancy on the site of an anion beside a vacancy on the site of an anion across the layer, with the host changing"], "method": "Plane-wave PAW DFT in our DFT code, on a free-standing monolayer that repeats only in its plane, with no symmetry and no vibrations. r²SCAN+rVV10 made 86 rough relaxations in a cell of 48 sites at one k-point, from different sites, remade bonds, random moves and net spins, and from the lowest neutral shapes among 120 relaxations in the learned potential PET-MAD and in another. r²SCAN+rVV10 relaxed the lowest few at each charge in the main cell of 100 sites at Γ, and HSE06, which has no dispersion here, relaxed the lowest few of those, and each charge's shape at the next. r²SCAN+rVV10 also tried HSE06's lowest. rev-vdW-DF2 relaxed only r²SCAN+rVV10's lowest, or failing that HSE06's. Each of these three functionals has its own lattice, which is held. Forces were brought under 0.025 eV/Å. The charges from −2 to +2 were tried. The screened hybrid is a single point on HSE06's structure. It is r²SCAN with a share of exact exchange that follows the sheet's calculated screening, from 8% at short range to 100% at long range. Spin–orbit coupling is only in the values that name it, which are single points with any moment along the normal. Each listed charge's lowest state in the main cell was tested by our DFT code's search for lower electronic states. A charged cell is corrected to a lone defect by our own form of the dielectric-slab correction (after Komsa and others, Phys. Rev. X 4, 031044), with r²SCAN+rVV10's static polarisabilities and the far atoms' potentials.", "lab_check_and_known_error": "This kind missed its lab check for levels, sites and ionisation energies, and passed it for the type of doping. The levels were measured by tunnelling in Mo and W dichalcogenides on substrates, while these sheets are free, and are themselves uncertain by 0.1 to 0.35 eV. With spin–orbit shifts added, HSE06's one-electron levels missed 21 measured depths by 0.30 eV on average (14% of the gap, against a mark of 10%), mostly by being shallower, and ordered 87% of clearly different pairs rightly. Its charge transition levels missed 12 by 0.29 eV (15%), the screened hybrid's by 0.27 (14%), and both ordered only 55% rightly. HSE06 had the measured type of doping in 24 of 26 cases, and the site, shape or spin in 10 of 14, some of them measured on thicker crystals, and two hosts' ionisation energies missed by 3% on average. Before doubtful measurements were set aside those were 25 of 29, 10 of 15 and, for three hosts, 6%. No formation energy was checked against a measurement. In r²SCAN+rVV10, and mostly in Mo and W dichalcogenides, a cell about twice as large moved formation energies and levels by 0.02 eV on average (under 1% of the mean energy or gap), though a shallow carrier's can move by 0.2. In that functional VASP repeated 49 formation energies to 0.02 eV on average (0.7% of their mean size), and 99 levels to under 0.01 eV (0.3% of the gap). In 59 cases from across this kind, a search with three times the starts found an HSE06 state that was over 0.1 eV lower (4% of a typical gap) at 10 of 195 charges, by up to 0.85 eV, though at none in a Mo or W dichalcogenide.", "definitions": "A defect counts as named while its guests stay near their sites and no other atom leaves its own by most of a bond. Other defects of the same atoms, such as swaps, weren't searched in full. Charge transition levels are thermodynamic, between the lowest shapes and spins found at each charge, and include the weakly screened energy of charging a sheet in vacuum. Of the band gaps, only the screened hybrid's and G₀W₀'s have that energy too, so a level just beyond another method's edge (a negative depth) can be inside a free sheet's gap. The screened hybrid's depths can be a few tenths of an eV too large, as its gap is mostly wider than G₀W₀'s and lacks spin–orbit coupling. A substrate or a dielectric would narrow the gap, and make donors and acceptors shallower. A carrier spreads over the cell if its mean weight on the outer half of the atoms is over 60% of that on all. A charge that is only such a carrier isn't counted, and a method that doesn't hold a charge has no value for its levels. A defect that is positive at mid-gap acts as a donor, and one that is negative as an acceptor, while a neutral one may still be a deep trap. There two charges are given where a level lies within 0.1 eV, and a neutral defect's spread carrier counts as given up. The screening length is 2π times the in-plane polarisability. One-electron levels are Kohn–Sham eigenvalues above that method's valence band, aligned by the far atoms with no charge correction. They're among the ten bands on either side of the last filled one, less those that spread over the cell. Without spin or spin–orbit coupling each holds two electrons. HSE06's solid reservoirs have r²SCAN+rVV10's cells, which are scaled to its own minimum unless they hold layers, chains or molecules. In a limit that is rich in one of the host's elements, the monolayer sets the other's, and no further compound is considered. A method in which the monolayer is unstable against its elements has no such limits. Heights count from the bent sheet, and nearest atoms are in Å from the defect's middle, with z along the normal. Moments are Hirshfeld's. A small v is a vacancy.", "notes": ["In HSE06 and r²SCAN+rVV10 neutral v_Se–v_Se(across) is metastable, since the same atoms are lower as another defect, which is described at the end. No barrier between them was calculated, and no other neutral value is of that form.", "v_Se–v_Se(across)(+2) is counted, in r²SCAN+rVV10 and the runs that start from it, with another shape. There: One Ge lies 0.85 Å inwards and 1.13 Å sideways from a site of Ge, with 3 Ge at 2.47, 2.59 and 2.84 Å and 1 Se at 2.52 Å. One Ge lies 0.51 Å inwards and 0.95 Å sideways from a site of Ge, with 2 Se at 2.51 and 2.56 Å and 1 Ge at 2.59 Å. A site of Se is empty, and around it Ge–Ge is 3.89 Å, against 3.95 Å in the perfect sheet. A site of Se is empty. The sheet bends by 0.2 Å across the cell.", "v_Se–v_Se(across)(+2) fits the model of its charge poorly, so its correction is less sure.", "v_Se–v_Se(across)(+2) ended with another shape in rev-vdW-DF2 than it started with.", "v_Se–v_Se(across)(+1) is counted, in r²SCAN+rVV10 and the runs that start from it, with another shape. There: One Ge lies 0.68 Å inwards and 1.12 Å sideways from a site of Se, with 3 Ge at 2.50, 2.58 and 2.74 Å and 1 Se at 2.56 Å. One Ge lies 0.72 Å inwards and 1.24 Å sideways from a site of Se, with 2 Se at 2.50 and 2.56 Å and 2 Ge at 2.50 and 2.83 Å. A site of Ge is empty. A site of Ge is empty, and around it Se–Se is 3.73 Å, against 3.78 Å in the perfect sheet. The sheet bends by 0.2 Å across the cell.", "v_Se–v_Se(across)(+1) ended with another shape in rev-vdW-DF2 than it started with.", "v_Se–v_Se(across)(-2) fits the model of its charge poorly, so its correction is less sure.", "In the screened hybrid the charge -2 is stable over less than 0.15 eV, which is within the method's error."], "host_values": {"lattice_constants_Å": {"HSE06": [3.798, 4.605], "r²SCAN+rVV10": [3.765, 4.633], "rev-vdW-DF2": [3.96, 4.285]}, "bonds_in_HSE06_Å": {"Ge–Se": [2.52, 2.57]}, "band_gap_eV": {"HSE06": 1.91, "screened hybrid": 2.65, "r²SCAN+rVV10": 1.61, "rev-vdW-DF2": 1.19, "r²SCAN+rVV10 with spin–orbit coupling": 1.57, "G₀W₀ from r²SCAN, on HSE06's structure": 2.65}, "valence_band_from_the_vacuum_eV": {"HSE06": -5.12, "screened hybrid": -5.51, "r²SCAN+rVV10": -4.99, "rev-vdW-DF2": -4.71, "r²SCAN+rVV10 with spin–orbit coupling": -4.97}, "static_screening_length_in_r²SCAN+rVV10_Å": 46.0, "carriers_trapped_by_the_perfect_sheet": {"about": "In the same cells and methods, the sheet with no defect was searched for a pair of holes or of electrons that traps itself, from joined atoms and broken bonds, and in HSE06 for a single carrier, from a few distortions. A positive depth means that they are lower trapped than in the band, and a negative one that the state is metastable. No barrier to trapping was calculated, and none of this was checked against a measurement.", "states": [{"carriers": "an electron", "structure_in_HSE06": "No bond is made or broken. The largest moment is 0.23 μB, on Ge.", "transition": "(0/-1)", "below_the_conduction_band_eV": {"HSE06": -0.34, "screened hybrid": 0.04}}, {"carriers": "two electrons", "structure_in_HSE06": "Of the host's atoms, these have drawn together: Ge–Ge from 3.94 to 2.61 Å, Ge–Se from 3.45 to 2.61 Å and Ge–Se from 3.45 to 2.74 Å. Of the host's atoms, these have drawn apart: Ge–Se from 2.57 to 3.12 Å, Ge–Se from 2.57 to 3.16 Å and Ge–Se from 2.57 to 3.47 Å. The sheet bends by 0.3 Å across the cell.", "transition": "(0/-2)", "below_the_conduction_band_eV": {"HSE06": -0.17, "screened hybrid": 0.22, "r²SCAN+rVV10": -0.33}}]}, "formation_energy_eV_per_formula_unit": {"HSE06": -0.36, "r²SCAN+rVV10": -0.17, "rev-vdW-DF2": -0.29}}, "formation_energy_when_neutral_eV": {"caution": "Some of these results are doubtful; see the notes after them.", "from solid Se (P3_121)": {"HSE06": 3.44, "r²SCAN+rVV10": 3.35, "rev-vdW-DF2": 3.24}, "Ge-rich": {"HSE06": 2.72, "r²SCAN+rVV10": 3.01, "rev-vdW-DF2": 2.66}, "Se-rich": {"HSE06": 3.44, "r²SCAN+rVV10": 3.35, "rev-vdW-DF2": 3.24}, "notes_on_the_results": {"caution": ["At the charge 0 the same atoms were 0.2 eV lower as another defect, in HSE06, which isn't counted."]}}, "energy_to_part_it_into_its_two_neutral_defects_eV": {"HSE06": 0.53, "r²SCAN+rVV10": 0.53, "rev-vdW-DF2": 0.78}, "charge_with_the_Fermi_level_at_mid_gap": {"HSE06": "0", "screened hybrid": "0", "r²SCAN+rVV10": "0", "rev-vdW-DF2": "0"}, "charges_stable_within_the_gap": {"HSE06": [1, 0, -1], "screened hybrid": [1, 0, -1, -2]}, "charge_transition_levels": [{"transition": "(+2/+1)", "from_the_vacuum_eV": {"HSE06": -5.51, "screened hybrid": -5.64, "r²SCAN+rVV10": -5.68, "rev-vdW-DF2": -5.41, "r²SCAN+rVV10 with spin–orbit coupling": -5.68}, "above_the_valence_band_eV": {"HSE06": -0.4, "screened hybrid": -0.13, "r²SCAN+rVV10": -0.69, "rev-vdW-DF2": -0.7, "r²SCAN+rVV10 with spin–orbit coupling": -0.71}, "below_the_conduction_band_eV": {"HSE06": 2.31, "screened hybrid": 2.78, "r²SCAN+rVV10": 2.3, "rev-vdW-DF2": 1.88, "r²SCAN+rVV10 with spin–orbit coupling": 2.28}, "notes_on_the_results": {"caution": ["At the charge +2, r²SCAN+rVV10 has another shape or spin than HSE06, and rev-vdW-DF2 starts from that. At the charge +1, r²SCAN+rVV10 has another shape or spin than HSE06, and rev-vdW-DF2 starts from that."]}}, {"transition": "(+1/0)", "caution": "Some of these results are doubtful; see the notes after them.", "from_the_vacuum_eV": {"HSE06": -4.97, "screened hybrid": -5.01, "r²SCAN+rVV10": -5.0, "rev-vdW-DF2": -5.02, "r²SCAN+rVV10 with spin–orbit coupling": -5.0}, "above_the_valence_band_eV": {"HSE06": 0.15, "screened hybrid": 0.5, "r²SCAN+rVV10": -0.01, "rev-vdW-DF2": -0.31, "r²SCAN+rVV10 with spin–orbit coupling": -0.03}, "below_the_conduction_band_eV": {"HSE06": 1.76, "screened hybrid": 2.15, "r²SCAN+rVV10": 1.62, "rev-vdW-DF2": 1.5, "r²SCAN+rVV10 with spin–orbit coupling": 1.59}, "notes_on_the_results": {"caution": ["At the charge +1, r²SCAN+rVV10 has another shape or spin than HSE06, and rev-vdW-DF2 starts from that. At the charge 0 the same atoms were 0.2 eV lower as another defect, in HSE06, which isn't counted."]}}, {"transition": "(0/-1)", "caution": "Some of these results are doubtful; see the notes after them.", "from_the_vacuum_eV": {"HSE06": -3.68, "screened hybrid": -3.81, "r²SCAN+rVV10": -3.71, "rev-vdW-DF2": -3.61, "r²SCAN+rVV10 with spin–orbit coupling": -3.7}, "above_the_valence_band_eV": {"HSE06": 1.43, "screened hybrid": 1.7, "r²SCAN+rVV10": 1.28, "rev-vdW-DF2": 1.1, "r²SCAN+rVV10 with spin–orbit coupling": 1.26}, "below_the_conduction_band_eV": {"HSE06": 0.47, "screened hybrid": 0.95, "r²SCAN+rVV10": 0.32, "rev-vdW-DF2": 0.09, "r²SCAN+rVV10 with spin–orbit coupling": 0.3}, "notes_on_the_results": {"caution": ["At the charge 0 the same atoms were 0.2 eV lower as another defect, in HSE06, which isn't counted."]}}, {"transition": "(-1/-2)", "caution": "Some of these results are doubtful; see the notes after them.", "from_the_vacuum_eV": {"HSE06": -3.17, "screened hybrid": -3.18, "r²SCAN+rVV10": -3.17, "rev-vdW-DF2": -3.41, "r²SCAN+rVV10 with spin–orbit coupling": -3.16}, "above_the_valence_band_eV": {"HSE06": 1.94, "screened hybrid": 2.33, "r²SCAN+rVV10": 1.82, "rev-vdW-DF2": 1.3, "r²SCAN+rVV10 with spin–orbit coupling": 1.81}, "below_the_conduction_band_eV": {"HSE06": -0.03, "screened hybrid": 0.32, "r²SCAN+rVV10": -0.21, "rev-vdW-DF2": -0.12, "r²SCAN+rVV10 with spin–orbit coupling": -0.24}, "notes_on_the_results": {"caution": ["In HSE06 and the screened hybrid the perfect sheet's own level for trapped electrons is deeper than this one or within 0.2 eV of it, so in this step the defect holds them little better, if at all. At the charge -2 the same atoms were 0.2 eV lower as another defect, in r²SCAN+rVV10's rough search, which isn't counted."]}}], "agreement_of_the_methods": "HSE06, r²SCAN+rVV10 and rev-vdW-DF2 agree on the sign of the formation energy from the elements, and span 0.20 eV, or 6% of the largest. HSE06, screened hybrid, r²SCAN+rVV10 and rev-vdW-DF2 agree on its charge at mid-gap. From the vacuum, the 4 functionals' (+2/+1) levels span 0.27 eV, or 14% of HSE06's gap. From the vacuum, the 4 functionals' (+1/0) levels span 0.05 eV, or 3% of HSE06's gap. From the vacuum, the 4 functionals' (0/-1) levels span 0.20 eV, or 10% of HSE06's gap. From the vacuum, the 4 functionals' (-1/-2) levels span 0.24 eV, or 13% of HSE06's gap.", "states": [{"charge": 2, "method": "HSE06", "net_spin_μB": 0, "structure": "One Ge lies 0.76 Å inwards and 1.12 Å sideways from a site of Ge, with 2 Ge at 2.45 and 2.62 Å and 1 Se at 2.51 Å. One Ge lies 0.54 Å inwards and 0.93 Å sideways from a site of Ge, with 2 Se at 2.51 and 2.57 Å and 1 Ge at 2.62 Å. A site of Se is empty, and around it Ge–Ge is 4.25 Å, against 3.94 Å in the perfect sheet. A site of Se is empty. The sheet bends by 0.3 Å across the cell.", "Bader_charges_e": ["Ge +0.26", "Ge +0.56"], "one_electron_levels_in_the_gap_eV": {"HSE06": ["1.05: empty, 76% on Ge, 24% on Se", "1.62 (×2): empty, 72% on Ge, 29% on Se"], "r²SCAN+rVV10 with spin–orbit coupling": ["0.49 (×2): empty", "1.17 (×2): empty", "1.20 (×2): empty", "1.54 (×2): empty"]}, "charge_correction_eV": 2.21, "nearest_atoms": ["Ge -0.09 -0.64 0.49", "Ge -0.44 1.68 -0.69", "Se 2.28 -1.43 0.75", "Ge -0.85 -2.34 -1.09", "Se -2.73 0.61 -1.10", "Se -0.97 2.90 1.44", "Ge -3.09 0.33 1.33", "Ge 2.84 2.90 -1.28", "Ge -2.89 -4.52 1.31", "Se -2.94 5.13 -0.98", "Ge 2.61 -2.29 -1.63", "Se 2.64 2.96 1.19", "Se 0.72 5.28 -1.04", "Ge 0.82 -4.62 1.16", "Se -2.86 -3.64 -1.15", "Ge 4.34 0.26 1.04", "Ge -4.77 2.40 -1.14", "Se 4.51 0.96 -1.37", "Se -4.88 -1.44 1.29"]}, {"charge": 1, "method": "HSE06", "net_spin_μB": 1, "structure": "One Ge lies 0.93 Å inwards and 1.27 Å sideways from a site of Se, with 1 Se at 2.57 Å and 3 Ge at 2.58 (×2) and 2.73 Å. One Ge lies 0.48 Å inwards and 0.96 Å sideways from a site of Ge, with 2 Se at 2.54 Å and 1 Ge at 2.58 Å. A site of Ge is empty. A site of Se is empty. The sheet bends by 0.3 Å across the cell.", "largest_moments_μB": ["Ge 0.24", "Ge 0.23", "Ge 0.20"], "Bader_charges_e": ["Ge +0.10", "Ge +0.50"], "one_electron_levels_in_the_gap_eV": {"HSE06": ["0.08: up, filled, 62% on Ge, 38% on Se", "1.68: up, empty, 71% on Ge, 29% on Se", "0.90: down, empty, 75% on Ge, 25% on Se", "1.78: down, empty, 70% on Ge, 30% on Se"], "r²SCAN+rVV10 with spin–orbit coupling": ["0.00: filled", "0.43: empty", "1.14: empty", "1.21: empty", "1.32: empty", "1.39: empty", "1.53: empty"]}, "charge_correction_eV": 0.56, "nearest_atoms": ["Ge -0.20 -0.73 0.10", "Ge -0.41 1.68 -0.81", "Se 2.17 -1.44 0.77", "Ge -2.61 -0.05 1.17", "Se -2.71 0.66 -1.20", "Se -0.99 2.87 1.36", "Ge -0.91 -2.35 -1.79", "Ge 2.85 2.87 -1.26", "Ge -2.86 -4.50 1.20", "Ge 0.79 -4.51 0.97", "Se -2.93 5.22 -1.04", "Se 2.66 2.95 1.21", "Ge 2.61 -2.25 -1.60", "Se 0.75 5.28 -1.04", "Ge 4.30 0.21 1.06", "Se -4.69 -1.60 1.17", "Ge -4.73 2.42 -1.21", "Se 4.52 0.93 -1.34", "Se -2.86 -3.83 -1.25", "Se 0.84 -4.11 -1.54"], "next_states_found": [{"higher_by_eV": {"HSE06": 0.0}, "net_spin_μB": 1, "structure": "One Ge lies 0.68 Å inwards and 1.14 Å sideways from a site of Se, with 3 Ge at 2.52, 2.60 and 2.77 Å and 1 Se at 2.55 Å. One Ge lies 0.74 Å inwards and 1.27 Å sideways from a site of Se, with 2 Se at 2.49 and 2.55 Å and 2 Ge at 2.52 and 2.86 Å. A site of Ge is empty. A site of Ge is empty, and around it Se–Se is 3.73 Å, against 3.79 Å in the perfect sheet. The sheet bends by 0.3 Å across the cell."}]}, {"charge": 0, "method": "HSE06", "net_spin_μB": 0, "structure": "One Ge lies 0.76 Å inwards and 0.93 Å sideways from a site of Se, with 3 Ge at 2.48, 2.63 and 2.67 Å and 1 Se at 2.69 Å. One Ge lies 0.77 Å inwards and 1.16 Å sideways from a site of Se, with 2 Ge at 2.48 and 2.79 Å and 2 Se at 2.54 Å. A site of Ge is empty. A site of Ge is empty, and around it Se–Se is 3.70 Å, against 3.79 Å in the perfect sheet. The sheet bends by 0.3 Å across the cell.", "Bader_charges_e": ["Ge +0.04", "Ge +0.37"], "one_electron_levels_in_the_gap_eV": {"HSE06": ["0.18: filled, 68% on Ge, 32% on Se", "1.71: empty, 69% on Ge, 31% on Se", "1.82: empty, 69% on Ge, 31% on Se"], "r²SCAN+rVV10 with spin–orbit coupling": ["0.16 (×2): filled", "1.34 (×2): empty", "1.46 (×2): empty"]}, "nearest_atoms": ["Ge -0.21 -1.33 0.33", "Ge 0.06 1.05 -0.34", "Se -2.31 0.42 -1.04", "Se 2.29 -1.97 1.07", "Ge -2.44 -0.29 1.39", "Ge 2.41 2.25 -1.23", "Se -0.74 2.56 1.54", "Ge -0.73 -2.65 -1.88", "Se -2.73 4.86 -1.00", "Ge 2.69 -2.50 -1.35", "Ge 4.35 -0.24 1.22", "Ge -2.70 -4.81 1.20", "Se 2.79 2.66 1.20", "Ge 0.89 -4.82 0.97", "Se 0.96 4.94 -0.92", "Se 4.43 0.41 -1.19", "Ge -4.46 2.10 -1.11", "Se -4.49 -1.94 1.15", "Se -2.68 -4.18 -1.24", "Se 1.00 -4.45 -1.52"], "next_states_found": [{"higher_by_eV": {"HSE06": 0.13}, "net_spin_μB": 0, "structure": "One Ge lies 0.61 Å outwards and 1.06 Å sideways from a site of Ge, with 2 Ge at 2.55 and 2.62 Å and 1 Se at 2.65 Å. One Ge lies 1.17 Å inwards and 1.22 Å sideways from a site of Se, with 2 Se at 2.49 and 2.52 Å and 2 Ge at 2.55 and 2.71 Å. One Ge lies 0.88 Å inwards and 0.90 Å sideways from a site of Se, with 2 Se at 2.49 and 2.58 Å and 2 Ge at 2.58 and 2.62 Å. A site of Ge is empty, and around it Se–Se is 3.85 Å, against 3.79 Å in the perfect sheet. A site of Ge is empty, and around it Se–Se is 3.95 Å, against 3.79 Å in the perfect sheet. The sheet bends by 0.6 Å across the cell."}, {"higher_by_eV": {"HSE06": 0.31}, "net_spin_μB": 0, "structure": "One Ge lies 1.17 Å inwards and 0.88 Å sideways from a site of Se, with 1 Se at 2.43 Å and 2 Ge at 2.44 and 2.57 Å. A site of Se is empty, and around it Ge–Ge is 2.69, 2.98 and 3.20 Å, against 3.80 and 3.94 Å in the perfect sheet. A site of Ge is empty, and around it Se–Se is 3.97 Å, against 3.79 Å in the perfect sheet. Of the host's atoms, these have drawn together: Ge–Ge from 3.94 to 2.69 Å. The sheet bends by 0.5 Å across the cell."}]}, {"charge": -1, "method": "HSE06", "net_spin_μB": 1, "structure": "One Ge lies 1.04 Å sideways from a site of Ge, with 2 Se at 2.55 and 2.57 Å. One Ge lies 0.76 Å inwards and 0.74 Å sideways from a site of Se, with 1 Se at 2.53 Å and 2 Ge at 2.59 Å. A site of Se is empty, and around it Ge–Ge is 2.74 Å, against 3.94 Å in the perfect sheet. A site of Ge is empty, and around it Se–Se is 3.92 Å, against 3.79 Å in the perfect sheet. Of the host's atoms, these have drawn together: Ge–Ge from 3.94 to 2.74 Å. The sheet bends by 0.4 Å across the cell.", "largest_moments_μB": ["Ge 0.28", "Ge 0.22", "Ge 0.20", "Ge 0.12"], "Bader_charges_e": ["Ge +0.46", "Ge +0.17"], "one_electron_levels_in_the_gap_eV": {"HSE06": ["0.49: up, filled, 79% on Ge, 21% on Se", "0.05: down, filled, 58% on Ge, 42% on Se", "1.37: down, empty, 83% on Ge, 17% on Se"], "r²SCAN+rVV10 with spin–orbit coupling": ["0.49: filled", "1.09: empty"]}, "charge_correction_eV": 0.6, "nearest_atoms": ["Ge 0.43 1.16 -1.18", "Ge -0.24 -1.25 0.33", "Ge 3.30 1.77 -0.50", "Ge 1.85 0.09 1.10", "Se 0.10 2.44 1.03", "Se -1.86 0.03 -1.13", "Ge -0.05 -2.66 -1.84", "Se -3.93 -2.30 1.25", "Se -3.77 2.46 1.35", "Ge -1.89 -4.72 1.03", "Se -1.93 4.83 -1.06", "Ge 3.64 -2.54 -1.38", "Ge 1.74 -4.87 1.09", "Se 1.89 4.95 -0.97", "Se 3.48 -2.03 1.06", "Ge -3.74 1.83 -1.06", "Se 5.45 0.43 -0.87", "Ge -5.72 -0.56 1.44", "Ge -1.82 4.13 1.34", "Ge -3.92 -2.46 -1.21", "Se -1.98 -4.23 -1.43"], "next_states_found": [{"higher_by_eV": {"HSE06": 0.1}, "net_spin_μB": 1, "structure": "One Ge lies 0.99 Å inwards and 1.02 Å sideways from a site of Se, with 3 Ge at 2.50, 2.60 and 2.66 Å and 1 Se at 2.77 Å. One Ge lies 0.40 Å inwards and 0.97 Å sideways from a site of Se, with 2 Ge at 2.50 and 2.66 Å and 1 Se at 2.55 Å. A site of Ge is empty. A site of Ge is empty, and around it Se–Se is 3.94 Å, against 3.79 Å in the perfect sheet. The sheet bends by 0.3 Å across the cell."}]}, {"charge": -2, "method": "HSE06", "net_spin_μB": 0, "structure": "One Ge lies 0.18 Å inwards and 1.25 Å sideways from a site of Ge, with 2 Se at 2.59 and 2.62 Å and 1 Ge at 2.78 Å. One Ge lies 0.33 Å inwards and 0.89 Å sideways from a site of Se, with 1 Se at 2.61 Å and 2 Ge at 2.65 and 2.74 Å. A site of Se is empty, and around it Ge–Ge is 2.77 Å, against 3.94 Å in the perfect sheet. A site of Ge is empty, and around it Se–Se is 3.85 Å, against 3.79 Å in the perfect sheet. The sheet bends by 0.4 Å across the cell.", "Bader_charges_e": ["Ge +0.38", "Ge +0.17"], "one_electron_levels_in_the_gap_eV": {"HSE06": ["0.14 (×2): filled, 62% on Ge, 38% on Se", "0.71: filled, 82% on Ge, 18% on Se"], "r²SCAN+rVV10 with spin–orbit coupling": ["0.16 (×2): filled", "0.22 (×2): filled", "0.76 (×2): filled"]}, "charge_correction_eV": 2.38, "nearest_atoms": ["Ge 0.54 0.57 -1.01", "Ge -0.46 -1.58 0.82", "Ge 3.32 1.34 -0.51", "Ge 1.95 -0.35 1.20", "Se -1.86 -0.49 -1.10", "Se 0.17 2.04 1.08", "Ge 0.04 -2.82 -1.47", "Se -3.91 -2.74 1.27", "Se -3.70 2.04 1.29", "Ge -1.78 -5.02 0.98", "Se -1.85 4.44 -1.05", "Ge 1.84 -5.21 1.14", "Ge 3.75 -2.96 -1.38", "Se 1.95 4.56 -0.97", "Ge -3.64 1.34 -1.12", "Se 5.51 0.02 -0.88", "Se 3.64 -2.44 1.04", "Ge -1.75 3.70 1.34", "Ge -5.70 -0.96 1.42", "Ge -3.79 -2.83 -1.20", "Se 1.87 -4.67 -1.27", "Se -1.87 -4.55 -1.45"], "next_states_found": [{"higher_by_eV": {"HSE06": 0.02}, "net_spin_μB": 0, "structure": "One Ge lies 0.17 Å from the sheet's middle plane, in a hollow, with 3 Ge at 2.52, 2.56 and 2.58 Å and 1 Se at 2.60 Å. One Ge lies 0.42 Å outwards and 0.94 Å sideways from a site of Se, with 2 Ge at 2.52 and 2.62 Å and 1 Se at 2.70 Å. One Ge lies 1.31 Å sideways from a site of Ge, with 2 Se at 2.53 and 2.67 Å and 1 Ge at 2.56 Å. From it, that site's other neighbours are 1 Se at 4.00 Å. A site of Ge is empty. A site of Se is empty. A site of Ge is empty, and around it Se–Se is 3.56 Å, against 3.79 Å in the perfect sheet. Of the host's atoms, these have drawn together: Ge–Se from 3.45 to 2.63 Å and Ge–Se from 3.45 to 2.73 Å. Of the host's atoms, these have drawn apart: Ge–Se from 2.57 to 3.09 Å and Ge–Se from 2.57 to 3.19 Å. The sheet bends by 0.5 Å across the cell."}]}], "lowest_neutral_shapes_of_the_search": [{"method": "r²SCAN+rVV10, roughly, in the small cell", "above_the_lowest_eV": 0.0, "net_spin_μB": 0, "structure": "One Ge lies 0.77 Å inwards and 0.92 Å sideways from a site of Se, with 3 Ge at 2.49, 2.62 and 2.67 Å and 1 Se at 2.75 Å. One Ge lies 0.74 Å inwards and 1.18 Å sideways from a site of Se, with 2 Ge at 2.49 and 2.82 Å and 2 Se at 2.56 Å. A site of Ge is empty. A site of Ge is empty, and around it Se–Se is 3.73 Å, against 3.78 Å in the perfect sheet. The sheet bends by 0.2 Å across the cell."}, {"method": "r²SCAN+rVV10, roughly, in the small cell", "above_the_lowest_eV": 0.17, "net_spin_μB": 0, "structure": "One Ge lies 0.55 Å outwards and 0.97 Å sideways from a site of Ge, with 2 Ge at 2.54 and 2.61 Å and 1 Se at 2.65 Å. One Ge lies 1.30 Å inwards and 1.17 Å sideways from a site of Ge, with 2 Se at 2.50 Å and 2 Ge at 2.54 and 2.62 Å. One Ge lies 0.89 Å inwards and 0.90 Å sideways from a site of Se, with 2 Se at 2.51 and 2.58 Å and 2 Ge at 2.57 and 2.61 Å. A site of Se is empty. A site of Ge is empty, and around it Se–Se is 3.92 Å, against 3.78 Å in the perfect sheet. Of the host's atoms, these have drawn together: Ge–Se from 3.46 to 2.76 Å. Of the host's atoms, these have drawn apart: Ge–Se from 2.56 to 3.36 Å. The sheet bends by 0.4 Å across the cell."}, {"method": "r²SCAN+rVV10, roughly, in the small cell", "above_the_lowest_eV": 0.28, "net_spin_μB": 0, "structure": "One Ge lies 0.19 Å outwards and 1.37 Å sideways from a site of Ge, with 2 Ge at 2.51 and 2.75 Å and 1 Se at 2.55 Å. From it, that site's other neighbours are 1 Se at 3.54 Å. One Ge lies 0.98 Å inwards and 1.25 Å sideways from a site of Se, with 3 Se at 2.57, 2.61 and 2.84 Å. From it, that site's other neighbours are 1 Ge at 2.91 Å. One Ge lies 1.00 Å inwards and 1.10 Å sideways from a site of Ge, with 2 Se at 2.47 and 2.61 Å and 2 Ge at 2.51 and 2.60 Å. A site of Se is empty. A site of Ge is empty, and around it Se–Se is 4.06 Å, against 3.78 Å in the perfect sheet. The sheet bends by 0.2 Å across the cell."}, {"method": "r²SCAN+rVV10, roughly, in the small cell", "above_the_lowest_eV": 0.29, "net_spin_μB": 0, "structure": "One Ge lies 0.36 Å inwards and 0.50 Å sideways from a site of Se, with 1 Se at 2.56 Å and 3 Ge at 2.60, 2.63 and 2.73 Å. A site of Ge is empty. A site of Se is empty, and around it Ge–Ge is 2.72 Å, against 3.95 Å in the perfect sheet. Of the host's atoms, these have drawn together: Ge–Ge from 3.95 to 2.72 Å. The sheet bends by 0.2 Å across the cell."}], "the_same_neutral_atoms_as_another_defect": {"lower_by_eV": {"HSE06": 0.2, "r²SCAN+rVV10": 0.2}, "method": "HSE06", "net_spin_μB": 0, "structure": "One Ge lies 1.21 Å inwards and 0.69 Å sideways from a site of Se, with 3 Ge at 2.50 and 2.54 (×2) Å and 1 Se at 2.56 Å. One Ge lies 1.08 Å inwards and 0.08 Å sideways from a site of Se, with 2 Ge at 2.50 and 2.65 Å and 2 Se at 2.62 Å. A site of Ge is empty. A site of Ge is empty, and around it Se–Se is 4.10 Å, against 3.79 Å in the perfect sheet. The sheet bends by 0.3 Å across the cell."}, "run_times": ["r²SCAN+rVV10 single point in our DFT code (48 atoms): 20 s on 4 vCPUs (AMD EPYC).", "r²SCAN+rVV10 rough relaxations of the search, up to eight in turn, in our DFT code, 19 runs (46 atoms): 110 to 2,185 s each on 4 vCPUs (AMD EPYC, Intel Xeon).", "relaxations with a learned potential, and not DFT (46 atoms): 16 s on one shared H100.", "relaxations with the learned potential PET-MAD, and not DFT (46 atoms): 83 s on 16 vCPUs (Intel Xeon).", "r²SCAN+rVV10 single point in our DFT code, 7 runs (98 to 100 atoms): 39 to 161 s each on 16 vCPUs (AMD EPYC, Intel Xeon).", "r²SCAN+rVV10 relaxation in our DFT code, 15 runs (98 atoms): 85 to 757 s each on 16 vCPUs (AMD EPYC, AMD EPYC 9755, Intel Xeon, Intel Xeon Platinum 8488C).", "HSE06 single point in our DFT code (100 atoms): 10 s on one H200.", "HSE06 relaxation in our DFT code, 18 runs (98 atoms): 279 to 1,352 s each on 16 vCPUs (AMD EPYC, AMD EPYC 9755, Intel Xeon, Intel Xeon 6975P-C).", "r²SCAN+rVV10 search for a lower electronic state in our DFT code, 7 runs (98 atoms): 278 to 551 s each on 16 vCPUs (AMD EPYC, Intel Xeon).", "HSE06 search for a lower electronic state in our DFT code (98 atoms): 3,226 s on 16 vCPUs (AMD EPYC 9755).", "HSE06 relaxation in our DFT code, 2 runs (98 atoms): 22 to 33 s each on one H100.", "HSE06 search for a lower electronic state in our DFT code, 7 runs (98 atoms): 30 to 50 s each on one H100.", "screened hybrid single point in our DFT code (100 atoms): 30 s on one H200.", "screened hybrid single point with a search for a lower electronic state in our DFT code, 5 runs (98 atoms): 45 to 104 s each on one H100.", "rev-vdW-DF2 single point in our DFT code (100 atoms): 35 s on 16 vCPUs (AMD EPYC).", "rev-vdW-DF2 relaxation with a search for a lower electronic state in our DFT code, 5 runs (98 atoms): 109 to 395 s each on 16 vCPUs (AMD EPYC, Intel Xeon).", "r²SCAN+rVV10 spin–orbit single point in our DFT code (100 atoms): 13 s on one H200.", "r²SCAN+rVV10 spin–orbit single point with a search for a lower electronic state in our DFT code, 5 runs (98 atoms): 14 to 34 s each on one H100."]}